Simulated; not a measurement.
{"series": "The residual resistivity of RuAl (CsCl type) with Nb on sites of Al", "what_changes": "their number", "about": "These values are gathered from the members' own records, and the series may have further members that aren't given here. A pair of members is compared in the methods that have both. The methods disagree on it if two put it in opposite orders, each by more than any stated margin, and it's otherwise too close to tell if one is within that margin. Signs are counted likewise. A percentage is null where the mean size is within the margin. Agreement between methods doesn't show that they're right.", "quantities": [{"quantity": "the residual resistivity, in µΩ·cm", "methods_and_checks": ["The Kubo–Greenwood formula on plane-wave DFT in VASP, with our own extrapolation from an added scattering rate η to none, in three random supercells of about 200 sites, with their atoms at rest after relaxations by a learned potential and then PBEsol. The cells' scatter leaves a value unsure by several per cent or more, in all the methods alike, so close members' order is unsure. We didn't calculate whether a crystal would hold so much disorder. We compared about 680 of our results with about 3 defects for each 100 sites, in PBEsol, with the dilute limit by another method and program, which they needn't match exactly. In hosts with ample carriers, about 530 defects with no spin gave a median of 0.99 times that limit, with four fifths between 0.78 and 1.22 times, and all between 0.3 and 2.5. Another 70 weak scatterers, whose limit is under 5 µΩ·cm, gave 0.8 to 2.3 times, and 34 that were run with spin 0.2 to 1.9. In semimetals and other hosts with few carriers, 46 gave 0.1 to 3.3 times. That leaves out the cases that we call unresolved and ten whose guests lay in another place, and no larger amount was compared. The functionals share these errors, so their spread is no bound on them. This method narrowly passed its lab check on crystals. r²SCAN (or PBEsol, for three with moments) was off by a factor of 1.32 on average, where our limit for passing is 1.35, against the measured residual resistivities of 21 crystals with 2 to 26% of vacancies or solutes. It gave 0.6 to 1.3 times the measured value, but 3.5 times for one nitride whose perfect crystal is unstable. It put in the right order all ten pairs that differ only in amount, and whose measured values differ by over 20%. None had interstitials or exchanged atoms, and none was of NiAl, TiN, Ru, Mo, Rh or Ir."], "members": [{"member": "2.8 for each 100 of all its sites, which is 6% of its Al sites", "r²SCAN": 12.6, "PBEsol": 12.8, "LDA": 12.9}, {"member": "6.1 for each 100 of all its sites, which is 12% of its Al sites", "r²SCAN": 28.1, "PBEsol": 28.0, "LDA": 28.1}, {"member": "11.8 for each 100 of all its sites, which is 24% of its Al sites", "r²SCAN": 69.7, "PBEsol": 66.8, "LDA": 66.9}], "agreement": {"margin": 2.0, "all methods": {"on_each_member's_sign": {"agree": 3, "disagree": 0}, "on_each_pair's_order": {"agree": 3, "disagree": 0}}, "PBEsol against r²SCAN": {"on_each_member's_sign": {"agree": 3, "disagree": 0}, "on_each_pair's_order": {"agree": 3, "disagree": 0}, "mean_difference": -0.933, "mean_absolute_difference_as_percent_of_the_mean_size": 2.9, "mean_absolute_difference_in_changes_between_members_as_percent_of_their_mean_size": 5.4}, "LDA against r²SCAN": {"on_each_member's_sign": {"agree": 3, "disagree": 0}, "on_each_pair's_order": {"agree": 3, "disagree": 0}, "mean_difference": -0.833, "mean_absolute_difference_as_percent_of_the_mean_size": 2.8, "mean_absolute_difference_in_changes_between_members_as_percent_of_their_mean_size": 5.4}}}]}